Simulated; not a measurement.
{"formula": "SnO2", "space_group": "Pbcn", "property": "spin–orbit splittings at the band edges", "method": {"name": "r²SCAN with spin–orbit coupling", "program": "dft", "known_error": "In our tests on 11 semiconductors with no atom heavier than tellurium, r²SCAN's split-off energies were typically 5% under the measured ones (in Carrier and Wei, arXiv:cond-mat/0403409), while its gaps are usually too narrow, and its spin splittings have had only one test against measurement (Sakano et al., arXiv:1205.3005)."}, "notes": ["The bands, and so the gap, were made self-consistent with spin–orbit coupling, with no atom moved.", "The crystal has an inversion, which with time reversal keeps every level twofold, so no band's spins are split.", "Coordinates of k are in the reciprocal axes of the conventional cell.", "The remaining notes are on the crystal's structure and ground state.", "The gap of an oxide of Zn, Cd, In or tetravalent Sn in r²SCAN is often half the real one."], "values": {"r²SCAN_gap_without_the_coupling_eV": 2.07, "r²SCAN_gap_with_the_coupling_eV": 2.08, "valence_top_at": "near k = (0.38, 0, 0)", "conduction_bottom_at": "Γ", "valence_spin_splitting_meV": 0, "valence_spin_splitting_coefficient_α_eV_Å": 0, "conduction_spin_splitting_meV": 0, "conduction_spin_splitting_coefficient_α_eV_Å": 0}, "measured": ["Measured on SnO2 (Pbcn): band gap 3.74 eV (film, optical transmission)."], "structure": {"cell": {"a": 4.731, "b": 5.744, "c": 5.239}, "sites": [["Sn", "4c", 0, 0.165, 0.25], ["O", "8d", 0.2298, 0.1077, 0.5789]], "relaxed_in": "r²SCAN", "starting_structure": "a calculated one from the Open Quantum Materials Database"}, "ground_state": {"method": "r²SCAN", "program": "dft", "energy_above_hull_meV_per_atom": 17, "magnetic_order": "none"}, "notes_on_the_results": {"notes": ["Without the coupling, neither edge is a threefold level that lies clear of the other bands, so no split-off energy is given.", "The remaining notes are on the crystal's structure and ground state.", "The crystal lies 17 meV per atom above another structure of this formula, one from the Materials Project in space group P4_2/mnm."]}, "run_times": {"this_property": ["r²SCAN+SOC single point with band energies (12 atoms, 72 k-points, with a search for the band edges): 64 s on 16 vCPUs (AMD EPYC)."]}}